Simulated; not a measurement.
{"material": "amorphous Al₂O₃", "defect": "electrons trapped by the film itself, singly and as a closed-shell pair", "method": "These results are calculated by density functional theory, in the hybrid HSE06 unless a key names another functional. The film is modelled by 6 periodic cells, with no surface, which were chosen from 8 for a low energy and a wide gap. First the learned potential PET-MAD-S 1.6 quenched them from the melt at about 60 K/ps, with springs to keep hot anions from pairing. r²SCAN then aged each by keeping whichever of over 100 local disturbances lowered it, and r²SCAN+rVV10 relaxed it to zero stress. Plain r²SCAN then relaxed its atoms once more. Each site is one cell, with the deepest trap that was found in it at each charge. A pair can lie elsewhere than a single carrier, or switch several bonds, so U needn't be one trap's. Our plane-wave PAW DFT code relaxed each charge at fixed volume and spin, first in r²SCAN (500 eV) from distorted starts and from the neighbouring charges' structures, and then in HSE06 (450 eV) from the best of those, at the k-point (¼, ¼, ¼), with Γ too for the band edges. Spin–orbit coupling and zero-point motion are left out. Charged cells have Kumagai and Oba's correction, and vertical levels that of Gake et al., both in our own code, with the film's dielectric constants from perturbation theory in r²SCAN, at Γ in one to three of its cells.", "known_error": "In our tests, mostly on vacancies, H and main-group guests in oxides and nitrides, a site's thermodynamic level in HSE06 moved by 0.05 eV in VASP at the same structures (root mean square), by 0.2 in a cell four times as large, and by 0.2 with 60% more starts, which moved a mean of six sites by 0.1. Most hardly moved, and a few by 1 eV or more. Those starts moved HSE06's vertical levels by 0.4 eV, and formation energies in both HSE06 and r²SCAN by 0.2, apart from two sites in Si₃N₄. Where we compared them, HSE06's gaps of such cells lay from about 1.5 eV under measured ones (SiO₂ and AlN) to about 1 over (Nb₂O₅), so whether a level near an edge is in a real film's gap isn't settled.", "check_against_measurements": "In HSE06, eleven vertical levels in amorphous oxides were 0.9 eV from measured absorption, photoemission and detrapping energies (root mean square), which misses our bar of 0.6, though an absorption also has the attraction that these leave out. The error in a change was 1.2 eV, against 2.1 for predicting none. HSE06's thermodynamic levels in two silicate glasses failed against redox potentials in melts: under 80% of pairs were in order, and changes were worse than predicting none. A melt compensates each charge and these cells don't, and the errors follow the defect's charge, by about 1 eV for each unit.", "definitions": "A level is the Fermi level at which two relaxed charges are equal in energy, whatever barrier lies between them. A vertical level keeps the atoms of its first charge, and has no attraction between electron and hole. Each method's edges are its own highest filled and lowest empty levels of the same cell with nothing added. They can be tail states, and they and the film's own traps can lie on the miscoordinated atoms that a fast quench leaves. U is the level at which a charge gains an electron less that at which it loses one. A carrier counts as spread if under about half of it lies in a sphere of 15 atoms' volume. So small a cell can't hold a shallow, hydrogen-like state. A state with no unpaired electron is spin-restricted. Each method has its own state of each charge, which is the lowest that it found, except that one with a spread carrier has to be 0.7 eV lower to count. Charges that weren't tried can be lower, as the film itself can trap further carriers. A bond is any contact within 0.45 Å of the covalent radii's sum that no third atom bridges at over 80°. An atom's spin or share is that in its Voronoi cell.", "charges_tried": ["0", "−1", "−2"], "site": "2 of 6", "the_host_cells_atoms_by_number_of_bonds_in_r2scan": {"Al": {"4": 15, "5": 23, "6": 6}, "O": {"3": 53, "4": 13}}, "structure_before_relaxing_made_from_the_r2scan_host": {"lattice_angstrom": [[10.613, 0.201, -0.081], [0.205, 10.437, 0.081], [-0.082, 0.079, 10.507]], "positions_angstrom": {"Al1": [0.09, 1.56, 0.84], "Al2": [10.36, 4.73, 2.03], "Al3": [6.08, 9.12, 5.41], "Al4": [9.08, 7.19, 0.72], "Al5": [10.92, 10.19, 6.19], "Al6": [1.1, 4.56, 4.69], "Al7": [6.62, 8.23, 0.24], "Al8": [9.06, 8.56, 5.36], "Al9": [1.17, 6.33, 0.69], "Al10": [4.14, 3.89, 6.07], "Al11": [7.08, 5.2, 1.77], "Al12": [8.58, 2.74, 2.85], "Al13": [2.58, 0.48, 10.49], "Al14": [9.51, 4.34, 10.03], "Al15": [2.22, 7.5, 3.26], "Al16": [2.23, 0.08, 2.8], "Al17": [2.49, 2.92, 2.47], "Al18": [5.13, 1.25, 6.06], "Al19": [7.21, 7.86, 8.08], "Al20": [0.53, 5.56, 7.91], "Al21": [8.42, 10.6, 7.16], "Al22": [1.73, 3.21, 9.79], "Al23": [7.7, 0.56, 4.2], "Al24": [4.94, 3.39, 0.65], "Al25": [4.23, 6.46, 1.15], "Al26": [4.42, 6.78, 4.52], "Al27": [8.57, 10.39, 1.24], "Al28": [3.4, 0.84, 7.99], "Al29": [3.11, 9.39, 5.75], "Al30": [7.22, 7.48, 3.51], "Al31": [3.38, 5.25, 9.05], "Al32": [4.31, 8.61, 8.99], "Al33": [5.32, 0.55, 1.58], "Al34": [9.28, 2.84, 5.79], "Al35": [1.35, 7.0, 5.89], "Al36": [0.6, 8.96, 0.97], "Al37": [8.89, 1.88, 8.99], "Al38": [0.77, 8.59, 8.83], "Al39": [8.07, 4.79, 7.88], "Al40": [5.87, 0.5, 9.29], "Al41": [1.98, 2.05, 5.36], "Al42": [5.67, 2.74, 3.42], "Al43": [5.21, 6.2, 7.2], "Al44": [8.29, 5.3, 4.63], "O45": [8.32, 8.74, 7.01], "O46": [2.55, 9.13, 3.89], "O47": [5.61, 7.96, 4.1], "O48": [4.9, 7.86, 0.37], "O49": [7.68, 9.16, 4.2], "O50": [2.32, 1.61, 3.64], "O51": [1.3, 4.11, 2.92], "O52": [4.42, 4.56, 7.69], "O53": [2.65, 3.84, 5.13], "O54": [8.09, 3.51, 9.12], "O55": [4.93, 5.49, 5.53], "O56": [3.56, 0.18, 1.6], "O57": [6.92, 5.65, 3.52], "O58": [7.93, 7.68, 9.81], "O59": [6.89, 6.04, 7.9], "O60": [4.64, 10.19, 5.4], "O61": [0.76, 0.08, 1.77], "O62": [8.58, 7.0, 4.72], "O63": [9.1, 1.82, 7.19], "O64": [3.36, 1.94, 6.51], "O65": [9.35, 4.43, 3.54], "O66": [6.83, 9.94, 0.89], "O67": [7.57, 0.63, 8.7], "O68": [8.4, 4.39, 6.17], "O69": [5.33, 2.82, 5.15], "O70": [6.1, 9.01, 8.99], "O71": [10.71, 7.76, 10.08], "O72": [4.14, 6.87, 8.51], "O73": [3.13, 7.54, 5.64], "O74": [3.75, 6.57, 2.88], "O75": [10.49, 2.8, 9.6], "O76": [10.85, 8.54, 5.49], "O77": [1.85, 2.16, 0.93], "O78": [9.48, 8.92, 1.32], "O79": [8.15, 2.31, 4.53], "O80": [1.4, 6.33, 4.22], "O81": [1.78, 4.55, 8.55], "O82": [2.77, 6.14, 10.64], "O83": [0.5, 5.4, 6.19], "O84": [0.35, 2.83, 5.37], "O85": [1.73, 7.82, 1.67], "O86": [5.88, 7.9, 6.69], "O87": [1.59, 0.27, 5.76], "O88": [7.36, 7.29, 1.71], "O89": [10.36, 6.49, 1.81], "O90": [0.6, 4.6, 0.35], "O91": [8.48, 0.91, 2.59], "O92": [5.16, 1.19, 7.84], "O93": [9.6, 5.42, 8.55], "O94": [9.32, 0.88, 0.03], "O95": [9.36, 10.47, 5.44], "O96": [4.26, 3.12, 2.33], "O97": [1.21, 7.22, 7.77], "O98": [6.96, 3.41, 2.33], "O99": [9.81, 3.02, 1.61], "O100": [6.74, 0.37, 5.86], "O101": [2.28, 1.61, 9.1], "O102": [5.49, 5.13, 0.93], "O103": [5.94, 1.0, 3.18], "O104": [5.6, 1.76, 0.26], "O105": [8.56, 5.19, 0.74], "O106": [3.3, 9.5, 7.62], "O107": [3.5, 3.78, 10.14], "O108": [4.25, 10.33, 9.73], "O109": [1.6, 9.6, 10.1], "O110": [10.49, 9.99, 7.86]}}, "gap_in_hse06_ev": 5.55, "gap_in_r2scan_ev": 4.45, "levels": [{"charges": "0/−1", "above_valence_edge_in_hse06_ev": 5.79, "below_conduction_edge_in_hse06_ev": -0.24, "above_valence_edge_in_r2scan_ev": 4.87, "notes_on_hse06": ["Here it lies above the conduction edge, so charge −1 is at best metastable."]}, {"charges": "−1/−2", "above_valence_edge_in_hse06_ev": 5.12, "below_conduction_edge_in_hse06_ev": 0.43, "above_valence_edge_in_r2scan_ev": 4.34}, {"charges": "0/−2", "above_valence_edge_in_hse06_ev": 5.46, "below_conduction_edge_in_hse06_ev": 0.1, "above_valence_edge_in_r2scan_ev": 4.6}], "vertical_levels": [{"from_charge": "−1", "to_charge": "0", "above_valence_edge_in_hse06_ev": 3.49, "below_conduction_edge_in_hse06_ev": 2.06}, {"from_charge": "−2", "to_charge": "−1", "above_valence_edge_in_hse06_ev": 3.02, "below_conduction_edge_in_hse06_ev": 2.53}], "u_by_charge_in_hse06_ev": {"−1": -0.66}, "states_in_hse06": [{"charge": "0", "unpaired_electrons": 0, "lowest_of_the_charges_tried_at_fermi_levels": "below 5.46 eV", "unpaired_electrons_tried_in_either_method": [0], "starts": {"HSE06": 1, "r²SCAN": 3}, "largest_force_ev_per_angstrom": 0.014}, {"charge": "−1", "unpaired_electrons": 1, "carriers": "bound", "correction_included_in_hse06_ev": 0.26, "atoms_with_most_spin": [{"atom": "Al32", "spin": 0.32, "bonds": "O at 1.84, O at 1.93, O at 1.96, O at 2.00, O at 2.12 Å"}, {"atom": "Al38", "spin": 0.27, "bonds": "O at 1.77, O at 1.86, O at 1.86, O at 1.94 Å"}], "other_minima": [{"uncorrected_energy_over_this_in_hse06_ev": 0.44, "unpaired_electrons": 1}, {"uncorrected_energy_over_this_in_hse06_ev": 0.53, "unpaired_electrons": 1}], "unpaired_electrons_tried_in_either_method": [1], "starts": {"HSE06": 6, "r²SCAN": 12}, "largest_force_ev_per_angstrom": 0.029, "relaxed_positions_of_atoms_that_moved_over_0.15_angstrom": {"Al32": [4.09, 8.56, 9.08], "Al38": [1.11, 8.65, 8.88], "O61": [0.63, 0.1, 1.97], "O109": [1.4, 9.98, 10.26], "O110": [10.68, 9.94, 7.88]}}, {"charge": "−2", "unpaired_electrons": 0, "carriers": "bound", "lowest_of_the_charges_tried_at_fermi_levels": "above 5.46 eV", "correction_included_in_hse06_ev": 0.9, "shortest_new_or_shortened_unbridged_contacts_between_the_films_cations": ["Al13–Al36 at 2.70 Å"], "trapped_pairs": [{"what": "a pair of electrons", "mainly_on": [{"atom": "Al36", "share": 0.25, "bonds": "O at 1.79, O at 1.81, O at 1.84, Al at 2.70 Å"}, {"atom": "Al13", "share": 0.21, "bonds": "O at 1.84, O at 1.88, O at 1.89, O at 1.95, Al at 2.70 Å"}, {"atom": "O61", "share": 0.12, "bonds": "Al at 1.77, Al at 1.84, Al at 1.93 Å"}]}], "unpaired_electrons_tried_in_either_method": [0], "starts": {"HSE06": 1, "r²SCAN": 28}, "largest_force_ev_per_angstrom": 0.041, "relaxed_positions_of_atoms_that_moved_over_0.15_angstrom": {"Al13": [2.37, 0.06, 10.33], "Al32": [4.13, 8.61, 9.03], "Al33": [5.15, 0.53, 1.44], "Al36": [0.55, 9.27, 1.14], "Al38": [0.91, 8.42, 8.89], "O56": [3.4, 0.13, 1.52], "O61": [0.5, 0.21, 2.26], "O77": [1.78, 2.31, 0.99], "O85": [1.61, 7.93, 1.69], "O94": [9.18, 1.01, 0.11], "O101": [2.22, 1.47, 9.08], "O103": [5.74, 0.97, 3.04], "O106": [3.51, 9.61, 7.49], "O109": [2.44, 8.83, 9.65], "O110": [10.71, 9.9, 7.95]}}]}